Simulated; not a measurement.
{"formula": "K3B6O10Br", "space_group": "R3m", "property": "point defect", "of": {"defect": "Ba on K's site"}, "method": {"name": "r²SCAN supercell at one k-point, searched from several starting structures in PBEsol, corrected for its size, and set against HSE06's band edges", "program": "VASP 6.6.1, with our DFT code for the band edges and the permittivity, and pydefect 0.10.1 for the correction"}, "notes": ["Charges from +1 to −1 were calculated, in a supercell of 80 atoms whose images lie 10.1 Å apart. There, at one mean-value k-point, away from Γ, VASP relaxed eleven defect structures with PBEsol, and then, with r²SCAN, the best at each charge that the defect held. A relaxation stops, often at its first step in the second functional, once it is predicted to gain under 4 meV more in the first or 8 meV in the second, and that gain is counted. One that runs out of steps may have up to 50 meV left. The size correction (after Kumagai and Oba) uses a static permittivity of 4.9 to 5.1 by axis.", "The remaining notes are on the crystal's structure and ground state.", "The gap in r²SCAN is typically 20 to 30% too narrow, by our tests."], "caution": "Some of these results are doubtful; see the notes after them.", "values": {"host_band_gap_eV": 6.65, "stable_charges": [1, 0, -1], "transition_levels": [{"charges": "+1/0", "above_valence_band_eV": 5.52, "below_conduction_band_eV": 1.13}, {"charges": "0/-1", "above_valence_band_eV": 6.41, "below_conduction_band_eV": 0.24}], "formation_energy_with_fermi_level_at_valence_band_top_eV": {"+1": -3.34, "0": 2.18, "-1": 8.59}, "formation_energy_with_fermi_level_in_mid_gap_eV": -0.01, "growth_for_these_energies": {"favours_the_defect": "most", "chemical_potentials_from_elements_at_0_K_eV": {"Ba": -2.72, "K": -1.25}, "in_equilibrium_with": ["solid KBr from the Materials Project", "solid B₆O from the Materials Project", "solid Ba₂B₅O₉Br from the Materials Project", "solid KBaB₅O₉ from the Materials Project"]}, "unpaired_electrons": {"+1": 0, "0": 1, "-1": 0}, "capture_of_a_carrier": {"charge_before": 0, "captures": "hole", "zero_phonon_line_eV": 5.52, "relaxation_energy_eV": 2.22, "mean_phonon_energy_meV": 99, "huang_rhys_factor": 22.5, "classical_barrier_to_nonradiative_capture_eV": 1.23, "emission_peak_if_radiative_eV": 3.3, "emission_width_at_300_K_eV": 1.13}}, "structure": {"cell": {"a": 10.114, "c": 8.859}, "sites": [["K", "9b", 0.1527, 0.8473, 0], ["B", "9b", 0.1501, 0.8499, 0.5538], ["B", "9b", 0.2461, 0.7539, 0.3359], ["O", "3a", 0, 0, 0.6624], ["O", "9b", 0.2222, 0.7778, 0.4928], ["O", "18c", 0.1002, 0.4328, 0.2572], ["Br", "3a", 0, 0, 0.2205]], "relaxed_in": "r²SCAN", "starting_structure": "a measured one from the Crystallography Open Database"}, "ground_state": {"method": "r²SCAN", "program": "our DFT code", "energy_above_hull_meV_per_atom": 0, "magnetic_order": "none"}, "notes_on_the_results": {"notes": ["Aligned by the mean electrostatic potential, HSE06's valence-band top lies 0.49 eV below r²SCAN's, and its conduction-band bottom 0.23 eV above r²SCAN's, whose gap is 5.93 eV with the supercell's settings. Unless it is said below, a deep level stays put while those edges move, so its depth changes by that edge's shift.", "At a charge of +1, it has 6 O at 2.75 to 2.82 Å, 3 B at 3.16 to 3.39 Å and 2 Br at 3.26 Å, where K had 6 O at 2.79 to 2.85 Å, 3 B at 3.14 to 3.40 Å and 2 Br at 3.32 Å. At a charge of 0, with one unpaired electron and 42% of the atoms' spin on one B, it has 6 O at 2.71 to 2.89 Å, 3 B at 2.86 to 3.44 Å and 2 Br at 3.30 to 3.37 Å, where K had 6 O at 2.79 to 2.85 Å, 3 B at 3.14 to 3.40 Å and 2 Br at 3.32 Å. At a charge of −1, it has 6 O at 2.67 to 3.00 Å, 3 B at 2.69 to 3.47 Å and 2 Br at 3.35 to 3.44 Å, where K had 6 O at 2.79 to 2.85 Å, 3 B at 3.14 to 3.40 Å and 2 Br at 3.32 Å, and lies 0.3 Å off the site.", "At a charge of 0 the defect can capture a hole from the valence-band top, which frees 5.52 eV. The atoms then move, by 3.7 amu^½ Å in mass-weighted distance, and give 2.22 eV to phonons, so the emission peaks at 3.30 eV. Of that relaxation, 0.36 eV is the correction for the cell's size, mostly for the ions' polarisation beyond it. The motion and its forces are only those within the cell. By the forces that set off that motion, the phonons' mean energy is 99 meV, and so the Huang–Rhys factor is 23. That makes the band 1.10 eV wide at half its height in the cold, and 1.13 eV at 300 K. The two states' parabolas cross 1.2 eV up, which is the classical barrier to capture without light. Any error in HSE06's gap passes into these energies. Stiff modes rule the phonons' mean energy, so the Huang–Rhys factor is a lower bound. The hole is taken from its band's edge, though by this method it first traps itself in this crystal, by 0.72 eV, which would lower the zero-phonon line by as much. In our tests in GaN, this method's emission peaks were 0.15 to 0.9 eV too low.", "Br₂ and O₂ are taken as no richer than at 1000 K and 1 bar, and all else is at 0 K. With the Fermi level less than 3.34 eV above the valence-band top its energy is below zero, so it would form until it had pushed the Fermi level back.", "By this method, the last electron at a charge of −1 is bound hardly more deeply, if at all, than one that traps itself in the perfect crystal, which gains 0.92 eV with its self-interaction avoided. So it may belong or pass to the host, and that charge may not be stable. Only the nearest neighbours are listed, so longer bonds may be left out. HSE06 often makes so wide a gap too narrow, by a few tenths of an eV or, in the widest, by over 2 eV, so levels may lie further from one edge or both than is given, and one just inside the true gap may be missed. The edges' error also passes into the formation energies of charged states, and of those with a shallow or localised carrier."], "on_the_method": {"known_error": "Twenty donors' levels were 0.15 eV from measured ones on average, but the seven deeper than 0.1 eV were 0.4 off and the worst 1.4; formation energies were 0.5 eV off for Schottky and Frenkel pairs, nearly all in halides, and a like calculation of neutral oxygen vacancies was 0.8 eV off."}}, "run_times": {"this_property": ["Our DFT code, r²SCAN single point (20 atoms, 54 k-points): 11 s on 4 vCPUs (AMD EPYC).", "Our DFT code, HSE06 single point (20 atoms, 3×3×3 k-mesh): 18 s on 16 vCPUs (Intel Xeon).", "Our DFT code, r²SCAN single point with band energies (20 atoms, 100 k-points, bands at 4 k-points): 15 s on 4 vCPUs (Intel Xeon).", "Our DFT code, r²SCAN DFPT Γ-point phonons, permittivity and Born charges with their ground state (20 atoms, 54 k-points, further k-points of its own for the field's response): 35 s on 16 vCPUs (AMD EPYC).", "pydefect, finite-size charge corrections, 12 runs: 2 to 3 s each on 4 vCPUs, summing to 25 s.", "Its runs, timed or not, include those on the perfect crystal, and any on an element, but not those behind its hull of competing phases."]}}